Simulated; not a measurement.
{"formula": "YCo3B2", "space_group": "P6/mmm", "property": "sound speeds, the Debye temperature, and rough estimates of the thermal conductivity", "method": {"name": "Christoffel's equation for sound, starting from the crystal as relaxed in LDA", "program": "dft", "run_in": "LDA", "by_quantity": ["Debye temperature, longitudinal speed of sound, transverse speed of sound: LDA, from the elastic constants"], "in_general": "The elastic constants, from strained cells in the ground state's own method, give the speeds and the Debye temperature. Cahill's model gives the conductivity of a glass, and Slack's formula a rough one for the crystal, with no scattering calculated and the anharmonicity guessed from Poisson's ratio. In our test on 51 measured crystals, with r²SCAN's elastic constants, Slack's was typically off by a factor of 2.6, either way. The ground state's own program gives the stresses. Our own scripts fit the elastic constants to them, and apply the published formulas."}, "values": {"longitudinal_sound_speed_of_a_polycrystal_in_km/s": 7.43, "shear_sound_speed_of_a_polycrystal_in_km/s": 4.24, "Debye_mean_of_the_sound_speeds_in_km/s": 4.7, "highest_sound_speed_in_any_direction_in_km/s": 7.61, "lowest_sound_speed_in_any_direction_in_km/s": 3.73, "acoustic_impedance_of_a_polycrystal_in_MRayl": 57.7, "Debye_temperature_from_the_elastic_constants_in_K": 645, "least_lattice_thermal_conductivity_at_300_K_by_Cahill's_model_in_W/(m_K)": 1.44, "lattice_thermal_conductivity_at_300_K_by_Slack's_formula_in_W/(m_K)": null}, "structure": {"cell": {"a": 4.907, "c": 2.948}, "sites": [["Y", "1a", 0, 0, 0], ["Co", "3g", 0.5, 0, 0.5], ["B", "2c", "1/3", "2/3", 0]], "relaxed_in": "LDA", "starting_structure": "a measured one from the Crystallography Open Database"}, "notes_on_the_results": {"notes": ["Sound, from the elastic constants by the DFT code's LDA: in a polycrystal 7.43 km/s lengthwise and 4.24 in shear, from a bulk modulus of 242 GPa, a shear modulus of 140 GPa and a density of 7.76 g/cm³. Its acoustic impedance is 57.7 MRayl.", "The three waves' speeds in km/s are 7.55, 4.58 and 4.37 along a; 6.74, 4.37 and 4.37 along c. Over all directions they range from 3.73 to 7.61.", "Debye temperature: 645 K, from a mean speed of 4.70 km/s, which is over the single crystal's directions and weights the slowest waves most.", "Cahill's model gives 1.44 W/(m K) at 300 K for the conductivity that its lattice would have as a glass, which is roughly the least that it could have.", "In LDA it is a metal, whose electrons carry and scatter heat, so Slack's estimate is left out."]}, "run_times": {"this_calculation": ["LDA relaxation in a fixed cell for the elastic constants, 4 runs (6 atoms, 4,508 k-points): from 3 s (1 step) to 21 s (3 steps) on 16 vCPUs (AMD EPYC), summing to 48 s."]}}